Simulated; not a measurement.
{"formula": "CaAu3Sn2", "space_group": "C2/m", "property": "orbital make-up of the electronic states", "method": {"name": "r²SCAN, with Löwdin's projections of the states", "program": "our DFT code", "known_error": "In our tests on 61 crystals, our DFT code and VASP agreed within 0.05 eV on a centre and 1 point on a share nine times in ten, but another choice of orbitals often changes a share by 10 to 60% of itself, and typically moves a centre by 0.1 eV, or by 0.3 for an early metal's d and 0.7 for a metal's p."}, "notes": ["Our DFT code projects the states on free atoms' orbitals, made orthogonal by Löwdin's method, and our own script averages over energy, so counts and shares are approximate.", "A shell's centre is the mean energy of the middle 80% of its filled states, over all its element's atoms, and its marks are the means around their 10% and 90% points. Its count includes its share of the bonds, so a formally empty shell has one too.", "Energies are from the Fermi level, and states are counted down to −12 eV, or −17 for Sn 5s and Sn 5p. A shell may have gaps between its marks, so its centre is a mean and needn't be a level. Weight in a distant band can pull a mark far out, and the centre too.", "Densities of states are of both spins, and are converged to about 5%, except beside narrow peaks and in dips. Those at the Fermi level are averaged over about 0.1 eV, so beside a steep edge they take in its tail.", "The rest of the states lies in shells that aren't named, such as most elements' outer s, or in no orbital, as between the atoms. Most metals' empty p shells aren't projected on, so their neighbours' counts and shares take in part of that weight.", "The empty d shell of Ca is projected on for the shares, and not for the counts.", "The d shell of Ca is wide enough to take in part of the neighbours' states, so its weight at the Fermi level can be too high.", "These states are calculated without spin–orbit coupling, which would split Au 5d and Sn 5p."], "structure": {"cell": {"a": 17.119, "b": 4.679, "c": 6.871, "beta": 105.42}, "sites": [["Ca", "4i", 0.1208, 0, 0.1637], ["Au", "4i", 0.0674, 0, 0.6842], ["Au", "4i", 0.3083, 0, 0.0699], ["Au", "4i", 0.3627, 0, 0.5032], ["Sn", "4i", 0.2299, 0, 0.675], ["Sn", "4i", 0.4874, 0, 0.2094]], "relaxed_in": "r²SCAN", "starting_structure": "a calculated one from the Alexandria database"}, "values": {"filled_shells": {"Au 5d": {"electrons_per_atom": 9.7, "centre_eV": -4.9, "lower_mark_eV": -6.1, "upper_mark_eV": -3.5}, "Sn 5s": {"electrons_per_atom": 1.6, "centre_eV": -7.65, "lower_mark_eV": -9.9, "upper_mark_eV": -2.0}, "Sn 5p": {"electrons_per_atom": 3.1, "centre_eV": -3.42, "lower_mark_eV": -6.7, "upper_mark_eV": -0.6}}, "states_at_the_fermi_level_per_eV_per_atom": 0.31, "mean_states_per_eV_per_atom_in_ranges_from_the_fermi_level": {"−1.5 to 0 eV": 0.35, "−0.3 to 0 eV": 0.3, "0 to 0.3 eV": 0.31, "0 to 1.5 eV": 0.34}, "shares_at_the_fermi_level_percent": {"Sn 5p": 44, "Ca 3d": 13, "Au 5d": 13, "Sn 5s": 8, "the rest": 22}, "states_at_the_fermi_level_per_eV_per_atom_of_its_element": {"Ca 3d": 0.25, "Au 5d": 0.08, "Sn 5s": 0.074, "Sn 5p": 0.41}}, "ground_state": {"method": "r²SCAN", "program": "our DFT code", "energy_above_hull_meV_per_atom": 24, "magnetic_order": "none"}, "notes_on_the_results": {"notes": ["Within 1.5 eV of the Fermi level the density of states, per eV and atom and averaged over about 0.1 eV, is highest (0.43) at the upper end of that range. Within 1.5 eV of the Fermi level it is lowest (0.24) at +0.55 eV."]}, "run_times": {"this_property": ["Our DFT code, r²SCAN single point with density of states, 2 runs (12 atoms, 384 k-points, 2,250-point k-mesh for the density of states): 89 to 96 s each on 16 vCPUs (AMD EPYC).", "Of these, the runs added for the analysis of the shells (methods run: r²SCAN) used 24 vCPU-minutes.", "Of these, the runs added for the analysis of the Fermi level (methods run: r²SCAN) used 26 vCPU-minutes.", "A calculation may also rest on runs that weren't added for it."]}}